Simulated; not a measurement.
{"formula": "Sr2Pt4Si2As", "space_group": "I-4m2", "property": "optical response and colour of a metal", "method": {"name": "r²SCAN", "program": "dft", "known_error": "In our tests on 21 metals, its reflectance near 633 nm missed the measured one by 4 percentage points in the median, but by 19 to 28 in copper, TiN and AuAl₂, and in an earlier test by 38 in VN."}, "notes": ["The spectrum is that of independent particles, without local fields or spin–orbit coupling. The free electrons' damping isn't calculated, but taken as 0.1 eV. The transitions between bands are smeared by 0.1 eV, and their lifetimes, which would smooth peaks and dips, are left out.", "A reflectance is a flat surface's at normal incidence, and the colour is that of its mirror reflection in daylight. They and ε are means over polarisations. The film is free-standing and has that mean ε, and the sunlight is AM1.5G. The sphere is far smaller than the wavelength, and a value for a range is a mean over photon energy. The dip is the lowest clear local minimum from 390 to 750 nm, and its place is only rough.", "The lowest plasmon is taken as the first energy at which ε₁ rises through zero with an ε₂ under 2, or under 5 if that zero is sharp. The strongest peak of energy loss can lie far higher. Over 8 eV ε₁ often grazes zero, so the plasmon can be many eV wide, and another zero could have counted. Its energy hasn't been tested against measurement."], "values": {"unscreened_plasma_energy_of_free_electrons_eV": 2.87, "least_unscreened_plasma_energy_over_polarisations_eV": 1.88, "polarisation_of_plasmon_and_onset": "across c", "lowest_plasmon_eV": 14.26, "interband_onset_eV": null, "reflectance_percent": {"450 nm": 39, "550 nm": 50, "633 nm": 53, "650 nm": 53}, "permittivity_at_633_nm": {"ε1": -2.0, "ε2": 16}, "dip_in_reflectance": {"wavelength_nm": 480, "reflectance_percent": 37}, "interband_ε2": {"0.5 eV": 42, "0.75 eV": 41, "1 eV": 34, "1.25 eV": 27, "1.5 eV": 20, "2 eV": 15, "3 eV": 8.0, "5 eV": 6.4}, "plasmonic_quality_−ε1/ε2_at_633_nm": 0.12, "colour_CIELAB": {"L*": 75, "a*": 2, "b*": 12, "C*": 12}, "sunlight_absorbed_by_an_opaque_piece_percent": 47, "daylight_through_a_10_nm_film_percent": 35, "width_of_hyperbolic_range_eV": 0.0, "absorption_of_a_small_sphere_in_water_um2_per_um3": {"400 to 700 nm": 21, "700 to 1350 nm": 6.5}, "mean_interband_ε2_from_800_to_2500_nm": 33}, "structure": {"cell": {"a": 4.224, "c": 20.053}, "sites": [["Sr", "4e", 0, 0, 0.1314], ["Pt", "4e", 0, 0, 0.3143], ["Pt", "4f", 0, 0.5, 0.5031], ["Si", "4e", 0, 0, 0.4298], ["As", "2c", 0, 0.5, 0.25]], "relaxed_in": "r²SCAN", "starting_structure": "a calculated one, made by putting other elements into a structure from the Materials Project or the Crystallography Open Database and relaxing it with the learned potential PET-OMat"}, "ground_state": {"method": "r²SCAN", "program": "dft", "energy_above_hull_meV_per_atom": 60, "magnetic_order": "none"}, "notes_on_the_results": {"notes": ["The free electrons' plasma energy is 2.87 eV (3.3 across c and 1.9 along c). The plasmon is given for light polarised across c, where the crystal conducts best. That polarisation's ε₁ first rises through zero at 1.72 eV, but with an ε₂ of 14 that is too damped to count as a plasmon. The lowest zero that is sharp, or has little loss, is the plasmon at 14.26 eV. By axis, the lowest plasmons are: none under 8 eV (a zero at 1.72 eV is too damped) across c and 7.86 eV (a zero at 0.20 eV is too damped) along c.", "Up to 8 eV, the mean ε₂ of the transitions between bands has a local peak of 9.5 at 4.1 eV. For light polarised across c, the ε₂ of the transitions between bands is already over 1 at 0.3 eV, the lowest energy that is looked at, so no onset is given. A clear window, in which it stays under 1 just above the plasmon, is looked for only where the plasmon lies under 5 eV.", "At 633 nm, depending on the polarisation, it reflects 51% across c and 55% along c, a contrast of 4 points.", "Between 0.5 and 5 eV, a small sphere of it in water absorbs with its most prominent peak at 3.47 eV, where its cross-section for each volume is 38 μm² per μm³ and ε is −0.24 + 6.3i for the polarisation that absorbs most. By 5 eV that cross-section has risen further, to 57. The sphere's plasmon needs ε₁ near −3.5 and a small ε₂.", "From 2.45 eV to 3.49 eV, ε₁ is negative for one polarisation and positive for another, and that is the widest of several such stretches. But to count as hyperbolic it has to be larger in size than ε₂ in both, and no such range is 0.05 eV wide. Within that stretch it comes nearest at 2.88 eV, where ε is 3.7 + 7.4i across c and −3.9 + 9.9i along c."]}, "run_times": {"this_property": ["r²SCAN single point with independent-particle optics (9 atoms, 400 k-points, 200-point k-mesh for the optics, 141 bands, k·p interpolation between the k-points): 92 s on 4 vCPUs (AMD EPYC)."]}}